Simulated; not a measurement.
{"formula": "Cs8Ag2HgO", "space_group": "P-1", "property": "electric field gradients and quadrupole couplings", "method": {"name": "r²SCAN", "program": "dft", "known_error": "These runs use the DFT code's usual PAW data, as the ground state did."}, "notes": ["The gradients are for atoms at rest. Vzz is the tensor's principal value of largest size. A coupling is the size of eQVzz/h, for the isotope's tabulated quadrupole moment Q (Stone, IAEA, INDC(NDS)-0833, 2021). A site's number counts its element's sites in the structure's order.", "Spin–orbit coupling is left out, which can move the gradients at and beside Hg. In our tests it moved some heavy elements' by next to nothing, and Bi's in Bi₂Se₃ by over half.", "We haven't compared a gradient at Hg with measurement, so the known error doesn't cover it.", "The gradients are those of the magnetic state, whose order, uneven filling of the orbitals or slight distortion can give a site a gradient or an asymmetry that the structure's symmetry forbids. Where it makes a site's atoms differ, the largest is given. An NQR line leaves out the hyperfine field of that order, which would split it.", "The remaining notes are on the crystal's structure and ground state.", "r²SCAN can give a metal moments that are too large, or that the real one lacks, and can choose the wrong order."], "values": {"sites": {"Cs1": {"Vzz_1e21_V_per_m2": -15.6, "asymmetry": 0.12, "isotope": "133Cs", "quadrupole_coupling_size_MHz": 1.3, "highest_NQR_line_MHz": 0.277}, "Cs2": {"Vzz_1e21_V_per_m2": -11.9, "asymmetry": 0.75, "isotope": "133Cs", "quadrupole_coupling_size_MHz": 0.989, "highest_NQR_line_MHz": 0.199}, "Cs3": {"Vzz_1e21_V_per_m2": -12.3, "asymmetry": 0.29, "isotope": "133Cs", "quadrupole_coupling_size_MHz": 1.02, "highest_NQR_line_MHz": 0.216}, "Cs4": {"Vzz_1e21_V_per_m2": -4.01, "asymmetry": 0.55, "isotope": "133Cs", "quadrupole_coupling_size_MHz": 0.332, "highest_NQR_line_MHz": 0.069}, "Ag": {"Vzz_1e21_V_per_m2": -5.89, "asymmetry": 0.32}, "Hg": {"Vzz_1e21_V_per_m2": 32.2, "asymmetry": 0.59, "Vzz_axis": "at 23° to its shortest bond (to Cs)", "isotope": "201Hg", "quadrupole_coupling_size_MHz": 301, "highest_NQR_line_MHz": 159}, "O": {"Vzz_1e21_V_per_m2": -0.92, "asymmetry": 0.69, "isotope": "17O", "quadrupole_coupling_size_MHz": 0.567, "highest_NQR_line_MHz": 0.158}}}, "structure": {"cell": {"a": 8.154, "b": 8.785, "c": 9.752, "alpha": 91.48, "beta": 98.61, "gamma": 95.89}, "sites": [["Cs", "2i", 0.1506, 0.7329, 0.423], ["Cs", "2i", 0.2175, 0.1923, 0.3371], ["Cs", "2i", 0.2566, 0.0769, 0.7293], ["Cs", "2i", 0.2873, 0.6248, 0.9842], ["Ag", "2i", 0.4442, 0.4722, 0.6283], ["Hg", "1a", 0, 0, 0], ["O", "1b", 0, 0, 0.5]], "relaxed_in": "r²SCAN", "starting_structure": "a calculated one from the Alexandria database"}, "ground_state": {"method": "r²SCAN", "program": "dft", "energy_above_hull_meV_per_atom": 75, "magnetic_order": "antiferromagnetic"}, "notes_on_the_results": {"notes": ["At Cs1, Cs2, Cs3, Cs4, Ag and O, a coarser mesh of k-points may change the gradient by up to a quarter, or by 0.04 × 10²¹ V/m² where it is small."]}, "run_times": {"this_property": ["r²SCAN single point with electric field gradients (24 atoms, 150 k-points, spin-polarised): 4.8 min on 60 vCPUs (Intel Xeon).", "r²SCAN single point with electric field gradients on a coarser k-mesh as a check (24 atoms, 72 k-points, spin-polarised): 4.9 min on 16 vCPUs (Intel Xeon).", "Together these used 6.2 vCPU-hours."]}}